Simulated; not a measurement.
{"formula": "Nd2Te3", "space_group": "Pnma", "property": "relaxed structure and ground state", "method": {"name": "vdW-DF-cx", "program": "VASP 6.6.1", "in_general": "The crystal is relaxed with density functional theory in VASP, a plane-wave PAW code, using vdW-DF-cx, a nonlocal van der Waals functional, with spin. DFT starts from a learned potential's guess (PET-MAD or PET-OMat) where that lies near the starting structure, and from the starting structure too where the guess goes far. A few collinear magnetic orders are tried wherever a moment survives, and the relaxation keeps the starting symmetry unless such an order lowers it. All this is at 0 K, for perfectly ordered crystals, without zero-point energy, spin–orbit coupling or a Hubbard U. VASP gives the energies, forces and stresses, and our own optimiser moves the atoms and the cell, with the stress corrected for the finite cutoff.", "caveats": ["Holding 4f in the core can leave false steps in formation energy against La and Lu, which keep it in the valence. We haven't measured them in vdW-DF-cx. A frozen 4f shell overstates the lanthanides' contraction. In our r²SCAN tests against measured cells, insulators' volumes were typically 2% too large with Pr or Nd and 1 to 2% too small with Dy to Tm, against 0.5% too large with Y, La or Lu.", "Our PAW files hold the 4f electrons of Nd in the core, as those of a trivalent ion, so its 4f moments and levels are left out unless a method treats that shell by name."]}, "notes": ["Nd is calculated as trivalent, with its 4f electrons held in the core, so their moment and levels are left out.", "Holding 4f in the core can leave false steps in formation energy against La and Lu, which keep it in the valence. We haven't measured them in vdW-DF-cx. A frozen 4f shell overstates the lanthanides' contraction. In our r²SCAN tests against measured cells, insulators' volumes were typically 2% too large with Pr or Nd and 1 to 2% too small with Dy to Tm, against 0.5% too large with Y, La or Lu."], "values": {"volume_Å3_per_atom": 31.62, "density_g_per_cm3": 7.05, "formation_energy_eV_per_atom": -1.496, "band_gap_eV": 0.0, "magnetic_order_without_4f_moments": "none"}, "structure": {"cell": {"a": 12.245, "b": 4.378, "c": 11.799}, "sites": [["Nd", "4c", 0.0181, 0.25, 0.1872], ["Nd", "4c", 0.1974, 0.25, 0.4965], ["Te", "4c", 0.1202, 0.25, 0.9409], ["Te", "4c", 0.2747, 0.25, 0.2005], ["Te", "4c", 0.4583, 0.25, 0.8783]], "relaxed_in": "vdW-DF-cx", "starting_structure": "a measured one from the Crystallography Open Database", "before_relaxation": {"space_group": "Pnma", "cell": {"a": 12.186, "b": 4.387, "c": 11.869}, "sites": [["Nd", "4c", 0.0153, 0.25, 0.1876], ["Nd", "4c", 0.196, 0.25, 0.4993], ["Te", "4c", 0.1196, 0.25, 0.9431], ["Te", "4c", 0.274, 0.25, 0.2], ["Te", "4c", 0.4562, 0.25, 0.8764]]}}, "measured": ["Measured at 153 K: a = 12.186 Å, b = 4.387 Å and c = 11.869 Å (Ijjaali and Ibers, Acta Crystallographica C, 2002; COD 2012921). The relaxed volume is 0.3% smaller. In the measured cell, the relaxed fractional coordinates put every atom within 0.04 Å of its measured place."], "notes_on_the_results": {"notes": ["Relaxed Nd₂Te₃: space group Pnma, 20 atoms in the primitive cell, 31.62 Å³ per atom, 7.05 g/cm³", "Neighbours: Nd1 has 7 Te (3 at 3.15, 3 at 3.16 and 1 at 3.26 Å). Nd2 has 8 Te at 3.20 to 3.62 Å. Te1 has 5 Nd (2 at 3.15, 1 at 3.16 and 2 at 3.20 Å). Te2 has 5 Nd at 3.15 to 3.62 Å. Te3 has 5 Nd (2 at 3.16, 2 at 3.22 and 1 at 3.28 Å).", "Formation energy: −1.496 eV per atom, from double hcp Nd (space group P6_3/mmc) and trigonal Te (space group P3_121).", "Magnetism: no moments survive from a start with parallel spins. Nd's 4f moment is left out, since its 4f electrons are held in the core.", "Band gap (vdW-DF-cx): none, as the valence and conduction bands overlap, by at least 0.07 eV. The density of states at the Fermi level, averaged over about 0.1 eV, is 0.05 per eV per atom."]}, "run_times": {"this_calculation": ["The learned potential PET-OMat, first guess at the structure, which DFT may not use (20 atoms): 19 s on 4 vCPUs (Intel Xeon).", "VASP, vdW-DF-cx single point, 2 runs (20 atoms): 1.9 min (8 k-points, spin-polarised, light settings) and 2.0 min (32 k-points) on 32 vCPUs (AMD EPYC).", "The learned potential PET-OMat, finite-difference Hessian to precondition DFT's relaxation (20 atoms): 9 s on 4 vCPUs (Intel Xeon).", "VASP, vdW-DF-cx relaxation (20 atoms, 32 k-points, 3 steps): 3.5 min on 32 vCPUs (AMD EPYC).", "VASP, vdW-DF-cx single point with band energies (20 atoms, 32 k-points, bands at 273 k-points): 11 min on 32 vCPUs (AMD EPYC).", "Together these used 10 vCPU-hours."]}}